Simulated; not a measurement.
{"formula": "Y2Zr3Ni2", "space_group": "C2/m", "property": "relaxed structure and formation energy", "method": {"name": "r²SCAN", "program": "dft", "known_error": "On alloys and other crystals with few anions or none in our tests, it missed measured formation enthalpies by 0.05 eV per atom and volumes by 1.5% on average. Its competing phases and elements may have used any of our builds. Put on one zero, their energies agreed within 0.13 meV per atom in nine of ten, but about one magnetic run in fifty ended in another state."}, "notes": ["A learned potential took the relaxation's first steps, and DFT finished it. No distortion of lower symmetry was looked for, except any that an order of spins or orbitals brings, so the crystal may be unstable against one.", "The hull is built from a list of measured and predicted phases of these elements, in the same method. Most of those were relaxed by a learned potential and then loosely by DFT, which in a few left the potential's cell as it was.", "In our tests the cohesive energies of 22 transition metals missed by 0.4 eV per atom on average, and a compound carries its elements' errors in proportion.", "The states at the Fermi level are averaged over about 0.1 eV.", "A label such as Zr1 counts that element's sites, in the structure's order.", "The formation energy is relative to hcp Y (ferromagnetic in r²SCAN, unlike the real metal; the moments lower that metal by about 40 meV per Y atom), ω-Zr (lower in r²SCAN than its usual form) and ferromagnetic fcc Ni.", "Our list of phases has no other structure of this formula, so none was compared."], "values": {"formation_energy_eV_per_atom": -0.198, "energy_above_hull_meV_per_atom": 63, "cohesive_energy_eV_per_atom": 5.14, "band_gap_eV": 0.0, "states_at_fermi_level_per_eV_per_atom": 1.09, "unenhanced_sommerfeld_coefficient_mJ_per_K2_per_mol_of_atoms": 2.56, "density_g_per_cm3": 6.19, "volume_Å3_per_atom": 21.79, "magnetic_order": "none", "dimensions_of_bonding": 3, "is_polar": false, "nearest_neighbours_Å": {"Zr–Ni": 2.57, "Y–Ni": 2.87}, "neighbours": {"Y": "4 Ni (2 at 2.87, 1 at 3.41 and 1 at 3.59 Å, the nearest two 73° apart), 7 Zr at 3.36 to 3.64 Å and 4 Y (2 at 3.44 and 2 at 3.68 Å)", "Zr1": "4 Ni at 2.63 Å, 4 Zr (2 at 3.35 and 2 at 3.44 Å) and 6 Y (4 at 3.36 and 2 at 3.64 Å)", "Zr2": "3 Ni (2 at 2.57 and 1 at 3.12 Å, the nearest two 84° apart), 6 Zr at 3.28 to 3.44 Å and 4 Y (2 at 3.42 and 2 at 3.44 Å)", "Ni": "5 Zr (2 at 2.57, 2 at 2.63 and 1 at 3.12 Å), 4 Y (2 at 2.87, 1 at 3.41 and 1 at 3.59 Å) and 2 Ni at 3.44 Å"}, "lowest_mixture_of_other_formulas": [{"formula": "Zr2Ni", "space_group": "I4/mcm", "share_of_atoms": 0.429, "formation_energy_eV_per_atom": -0.305, "structure_is_from": "the Materials Project"}, {"formula": "ZrNi", "space_group": "Cmcm", "share_of_atoms": 0.286, "formation_energy_eV_per_atom": -0.456, "structure_is_from": "the Materials Project"}, {"formula": "Y", "share_of_atoms": 0.286}], "energy_above_that_mixture_meV_per_atom": 63}, "structure": {"cell": {"a": 11.418, "b": 3.439, "c": 8.399, "beta": 112.34}, "sites": [["Y", "4i", 0.3444, 0, 0.2017], ["Zr", "2a", 0, 0, 0], ["Zr", "4i", 0.118, 0, 0.4307], ["Ni", "4i", 0.3513, 0, 0.7782]], "relaxed_in": "r²SCAN", "before_relaxation": {"source": "a calculated one from the Alexandria database", "space_group": "C2/m", "cell": {"a": 11.342, "b": 3.462, "c": 8.45, "beta": 112.59}, "sites": [["Y", "4i", 0.3453, 0, 0.2011], ["Zr", "2a", 0, 0, 0], ["Zr", "4i", 0.1184, 0, 0.4358], ["Ni", "4i", 0.3514, 0, 0.778]]}}, "notes_on_the_results": {"notes": ["No lower state came from starting with parallel or opposed spins."]}, "run_times": {"relaxation_and_ground_state": ["The learned potential PET-OMat, first guess at the structure, which DFT may not use (7 atoms): 10 s on 4 vCPUs (AMD EPYC).", "r²SCAN single point, 18 runs (7 atoms): from 10 s (240 k-points, light settings) to 90 s (240 k-points, spin-polarised, light settings) on 4 vCPUs, summing to 10 min.", "r²SCAN single point, 4 runs: from 10 s (7 atoms, 600 k-points) to 30 s (14 atoms, 120 k-points, spin-polarised, light settings) on 16 vCPUs (AMD EPYC), summing to 89 s.", "r²SCAN relaxation (7 atoms, 288 k-points, 6 steps): 17 s on 16 vCPUs (AMD EPYC).", "r²SCAN single point with band energies (7 atoms, 288 k-points, bands at 420 k-points): 13 s on 16 vCPUs (AMD EPYC).", "Together these used 73 vCPU-minutes."]}}